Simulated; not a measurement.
{"formula": "Ba2BiSbS5", "space_group": "Cmc2_1", "property": "electric field gradients and quadrupole couplings", "method": {"name": "r²SCAN+rVV10", "program": "dft", "known_error": "In our tests on 74 crystals, 83 quadrupole couplings of various elements lay typically 10% from the measured ones, and within 25% four times in five, though small ones can be far off."}, "notes": ["The gradients are for atoms at rest. Vzz is the tensor's principal value of largest size. A coupling is the size of eQVzz/h, for the isotope's tabulated quadrupole moment Q (Stone, IAEA, INDC(NDS)-0833, 2021, and for Bi arXiv:2503.19488). A site's number counts its element's sites in the structure's order. The gradients are calculated with harder PAW data than usual, which can change the gradients at elements other than Bi by about a tenth.", "Spin–orbit coupling is left out, which can move the gradients at and beside Bi and Sb. In our tests it moved some heavy elements' by next to nothing, and Bi's in Bi₂Se₃ by over half.", "The remaining notes are on the crystal's structure and ground state.", "Without spin–orbit coupling, the gap in r²SCAN+rVV10 of a compound of Pb, Bi or Po can be far wider than the real one, as it is in PbTe and Bi₂Te₃.", "With spin–orbit coupling a gap in r²SCAN+rVV10 is usually too narrow, so it needn't be nearer the real one than the gap without."], "caution": "Some of these results are doubtful; see the notes after them.", "values": {"sites": {"Ba1": {"Vzz_1e21_V_per_m2": -8.83, "asymmetry": 0.57, "isotope": "137Ba", "quadrupole_coupling_size_MHz": 50.4, "highest_NQR_line_MHz": 26.5}, "Ba2": {"Vzz_1e21_V_per_m2": 5.97, "asymmetry": 0.74, "isotope": "137Ba", "quadrupole_coupling_size_MHz": 34.1, "highest_NQR_line_MHz": 18.5}, "Bi": {"Vzz_1e21_V_per_m2": -21.5, "asymmetry": 0.1, "Vzz_axis": "towards a neighbouring S", "isotope": "209Bi", "quadrupole_coupling_size_MHz": 219, "highest_NQR_line_MHz": 36.5}, "Sb": {"Vzz_1e21_V_per_m2": -7.08, "asymmetry": 0.96, "isotope": "121Sb", "quadrupole_coupling_size_MHz": 93.0, "highest_NQR_line_MHz": 24.8}, "S1": {"Vzz_1e21_V_per_m2": -4.0, "asymmetry": 0.75, "isotope": "33S", "quadrupole_coupling_size_MHz": 6.71, "highest_NQR_line_MHz": 3.66}, "S2": {"Vzz_1e21_V_per_m2": -9.7, "asymmetry": 0.68, "isotope": "33S", "quadrupole_coupling_size_MHz": 16.3, "highest_NQR_line_MHz": 8.74}, "S3": {"Vzz_1e21_V_per_m2": 7.52, "asymmetry": 0.17, "isotope": "33S", "quadrupole_coupling_size_MHz": 12.6, "highest_NQR_line_MHz": 6.34}, "S4": {"Vzz_1e21_V_per_m2": 8.89, "asymmetry": 0.09, "isotope": "33S", "quadrupole_coupling_size_MHz": 14.9, "highest_NQR_line_MHz": 7.47}, "S5": {"Vzz_1e21_V_per_m2": 7.69, "asymmetry": 0.6, "isotope": "33S", "quadrupole_coupling_size_MHz": 12.9, "highest_NQR_line_MHz": 6.83}}}, "structure": {"cell": {"a": 4.315, "b": 18.139, "c": 12.828}, "sites": [["Ba", "4a", 0, 0.1047, 0], ["Ba", "4a", 0, 0.1341, 0.3746], ["Bi", "4a", 0, 0.2177, 0.6565], ["Sb", "4a", 0, 0.4589, 0.226], ["S", "4a", 0, 0.0631, 0.6121], ["S", "4a", 0, 0.2763, 0.0161], ["S", "4a", 0, 0.329, 0.3052], ["S", "4a", 0, 0.3643, 0.6854], ["S", "4a", 0, 0.4931, 0.9147]], "relaxed_in": "r²SCAN+rVV10", "starting_structure": "a calculated one from the Alexandria database"}, "ground_state": {"method": "r²SCAN+rVV10", "program": "dft", "energy_above_hull_meV_per_atom": 75, "magnetic_order": "none"}, "notes_on_the_results": {"notes": ["Among the atoms of Bi, Vzz lies along 2 different directions.", "By Löwdin's projections, Bi's p orbital along the axis of Vzz holds 0.74 electrons, and the two across it 0.70 each on average. These counts move charge from anions to cations, so they compare only between sites with like neighbours, and to about 0.03 electron. In our tests an imbalance of under 0.2 electron followed the gradient poorly.", "Where the asymmetry is near 1, Vzz's sign and axis say little."]}, "run_times": {"this_property": ["r²SCAN+rVV10 single point with electric field gradients (18 atoms, 80 k-points, 800 eV cutoff): 51 s on 16 vCPUs (AMD EPYC).", "r²SCAN+rVV10 single point (18 atoms, 80 k-points): 26 s on 16 vCPUs (AMD EPYC).", "Together these used 21 vCPU-minutes."]}}